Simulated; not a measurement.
{"formula": "La2AgSn2", "space_group": "P4/mbm", "property": "Mössbauer parameters", "of": {"nucleus": "119Sn"}, "method": {"name": "r²SCAN", "program": "dft", "known_error": "In our tests its isomer shifts missed 27 measured ones by 0.12 mm/s on average, and its splittings were typically a quarter off, and too large for tin(II)."}, "notes": ["The parameters are for atoms at rest. Velocities are for the γ ray of 23.87 keV. The splitting has the sign of eQVzz, for the excited level's tabulated quadrupole moment Q of −132 mb (Stone, IAEA, INDC(NDS)-0833, 2021).", "The isomer shift is against CaSnO₃ or SnO₂, from the density at the nucleus by a straight line that is fitted to the measured shifts of 27 sites. How well it ranks similar crystals hasn't been tested.", "Spin–orbit coupling is left out, which can move the gradients at and beside Sn. In our tests it moved some heavy elements' by next to nothing, and Bi's in Bi₂Se₃ by over half."], "structure": {"cell": {"a": 7.769, "c": 4.839}, "sites": [["La", "4g", 0.1727, 0.6727, 0], ["Ag", "2b", 0, 0, 0.5], ["Sn", "4h", 0.3672, 0.8672, 0.5]], "relaxed_in": "r²SCAN", "starting_structure": "a calculated one from the Alexandria database"}, "values": {"sites": {"Sn": {"isomer_shift_mm_per_s": 2.0, "quadrupole_splitting_mm_per_s": 1.67, "Vzz_1e21_V_per_m2": -20.1, "asymmetry": 0.12, "Vzz_axis": "along c"}}}, "ground_state": {"method": "r²SCAN", "program": "dft", "energy_above_hull_meV_per_atom": 123, "magnetic_order": "none"}, "notes_on_the_results": {"notes": ["By Löwdin's projections, Sn's valence shell holds 1.40 s and 3.04 p electrons, of which the p orbital along the axis of Vzz holds 1.13 electrons, and the two across it 0.95 each on average. These counts move charge from anions to cations, so they compare only between sites with like neighbours, and to about 0.03 electron. In our tests an imbalance of under 0.2 electron followed the gradient poorly. In a few test crystals an s electron was worth about +3.6 mm/s of shift, and a p electron −0.4."]}, "run_times": {"this_property": ["r²SCAN single point with electric field gradients, 2 runs (10 atoms): 17 s (648 k-points) and 25 s (1,408 k-points) on 16 vCPUs (Intel Xeon).", "r²SCAN single point (10 atoms, 300 k-points): 59 s on 4 vCPUs (Intel Xeon).", "Together these used 15 vCPU-minutes."]}}